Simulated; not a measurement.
{"formula": "Ca2Fe2O5", "space_group": "Pnma", "property": "relaxed structure and ground state", "method": {"name": "r²SCAN+D3", "program": "dft", "in_general": "The crystal is relaxed with density functional theory in a plane-wave PAW code, using r²SCAN+D3, with spin. That is r²SCAN, a meta-GGA functional, with the D3(BJ) correction for dispersion forces. DFT starts from a learned potential's guess (PET-MAD or PET-OMat) where that lies near the starting structure, and from the starting structure too where the guess goes far. A few collinear magnetic orders are tried wherever a moment survives, and the relaxation keeps the starting symmetry unless such an order lowers it. All this is at 0 K, for perfectly ordered crystals, without zero-point energy, spin–orbit coupling or a Hubbard U. D3 adds an attraction between pairs of atoms, whose strength goes by their elements and their numbers of neighbours. It is used with Becke–Johnson damping and without its three-body term. D4 has one, but its pair terms differ too, since they depend on charges and have other fitted numbers. In the binding between layers, chains or molecules, that difference outweighed the triples in about half of 38 crystals that we compared. For some elements the pairs' strength can change abruptly with the number of neighbours, which put steps of up to 75 meV per atom in the energies of their measured crystals as we scaled the cells. Such steps turned up with Cr, Mn, Fe, Co, Ni, Ge, Mo, Tc, Ru, Pd, In, Sn, W, Re, Tl and Pb, though seldom with some of them."}, "notes": ["The dispersion term of r²SCAN+D3 can change abruptly with an atom's number of neighbours. As we scaled measured crystals' cells, this put steps of up to 43 meV per atom in the energies of some with Fe. We didn't check this crystal or its elements' references for such a step. One could make its cell and energy wrong."], "structure": {"cell": {"a": 5.406, "b": 14.637, "c": 5.559}, "sites": [["Ca", "8d", 0.0255, 0.1084, 0.4789], ["Fe", "4a", 0, 0, 0], ["Fe", "4c", 0.054, 0.25, 0.9362], ["O", "4c", 0.3995, 0.25, 0.8718], ["O", "8d", 0.0277, 0.6404, 0.9246], ["O", "8d", 0.2312, 0.5176, 0.2685]], "relaxed_in": "r²SCAN+D3", "starting_structure": "a measured one from the Crystallography Open Database", "before_relaxation": {"space_group": "Pnma", "cell": {"a": 5.425, "b": 14.784, "c": 5.593}, "sites": [["Ca", "8d", 0.0184, 0.1079, 0.4769], ["Fe", "4a", 0, 0, 0], ["Fe", "4c", 0.0538, 0.25, 0.9346], ["O", "4c", 0.4035, 0.25, 0.8797], ["O", "8d", 0.0267, 0.641, 0.9226], ["O", "8d", 0.2371, 0.5162, 0.2625]]}}, "values": {"volume_Å3_per_atom": 12.22, "density_g_per_cm3": 4.1, "formation_energy_eV_per_atom": -2.458, "band_gap_eV": 1.23, "least_direct_gap_eV": 1.32, "magnetic_order": "antiferromagnetic", "net_spin_moment_μB_per_formula_unit": 0.0, "largest_atomic_spin_moment_μB": 3.73}, "measured": ["Measured at 300 K: a = 5.425 Å, b = 14.784 Å and c = 5.593 Å (Kagomiya et al., Physical Chemistry Chemical Physics, 2017; COD 7229416). The relaxed volume is 1.9% smaller. In the measured cell, the relaxed fractional coordinates put every atom within 0.06 Å of its measured place."], "notes_on_the_results": {"notes": ["Relaxed Ca₂Fe₂O₅: space group Pnma, 36 atoms in the primitive cell, 12.22 Å³ per atom, 4.10 g/cm³", "Neighbours: Ca has 8 O (6 at 2.31 to 2.48 and 2 at 2.80 to 3.04 Å) and 2 Fe at 3.02 and 3.10 Å [1 more O at 3.36 Å]. Fe1 has 6 O (4 at 1.96 and 2 at 2.10 Å) [FeO₆ octahedron, angles 87 to 93°]. Fe2 has 4 O (2 at 1.83, 1 at 1.90 and 1 at 1.91 Å) [FeO₄ tetrahedron, angles 105 to 122°]. O1 has 2 Fe at 1.90 and 1.91 Å (127° apart) and 2 Ca at 2.33 Å. O2 has 2 Fe at 1.83 and 2.10 Å and 3 Ca (1 at 2.31, 1 at 2.48 and 1 at 3.04 Å). O3 has 2 Fe at 1.96 Å (163° apart) and 4 Ca (3 at 2.38 to 2.47 and 1 at 2.80 Å). The shortest Ca–Ca distance is 3.19 Å and Fe–Fe 3.40 Å.", "Formation energy: −2.458 eV per atom, from fcc Ca (space group Fm-3m), ferromagnetic bcc Fe (space group Im-3m) and O₂ molecules.", "Magnetism: antiferromagnetic, with no net moment. Spins are opposed in all of the Fe2–Fe2 pairs at 3.40 Å and in all of the Fe1–Fe2 pairs at 3.69 Å. The spins form alternating (120) layers, 2.2 Å apart. The pairs that O bridges at over 140° are Fe–O–Fe at 3.88 Å (163°), all opposed. The moments within atomic spheres, whose radii are about 0.4 of each atom's shortest bond and so grow with it, are Fe1 ±3.73, Fe2 ±3.51, O2 ±0.13 μB.", "This is the lowest state found from 34 collinear starts. On the structure relaxed from parallel spins, rougher runs with fewer k-points give the states these energies in meV per Fe, by the share of pairs that are opposed: this order (all of Fe2–Fe2 at 3.37 Å, all of Fe1–Fe2 at 3.75 Å, all of Fe1–Fe1 at 3.85 Å and none at 7.45 Å), −284; all of Fe2–Fe2 at 3.37 Å, half of Fe1–Fe2 at 3.75 Å, all of Fe1–Fe1 at 3.85 Å and all at 7.45 Å, −234; all of Fe2–Fe2 at 3.37 Å, half of Fe1–Fe2 at 3.75 Å, all of Fe1–Fe1 at 3.85 Å and none at 7.45 Å, −233; parallel, 0. With each relaxed and with the full k-points, this state lies 306 meV per Fe below parallel spins. The list leaves out further states, from −222 up. In the list, the state at 0 is a metal.", "Band gap (r²SCAN+D3): 1.23 eV, indirect, from the zone-boundary point k = (0, 0, 0.5) to the zone-boundary point k = (0.5, 0, 0). The least direct gap is 1.32 eV, at the zone-boundary point k = (0, 0, 0.5). Here k is in the reciprocal axes of the conventional cell."]}, "run_times": {"this_calculation": ["The learned potential PET-OMat, first guess at the structure, which DFT may not use (36 atoms): 10 s on 4 vCPUs (AMD EPYC).", "r²SCAN+D3 single point, 2 runs (36 atoms): 26 s (50 k-points, light settings) and 2.1 min (18 k-points, spin-polarised) on 4 vCPUs.", "r²SCAN+D3 single point, 38 runs (spin-polarised): from 20 s (36 atoms, 50 k-points, light settings) to 3.6 min (72 atoms, 24 k-points, light settings) on 16 vCPUs, summing to 40 min.", "r²SCAN+D3 relaxation, 2 runs (36 atoms, spin-polarised): 1.7 min (24 k-points, 7 steps) and 8.7 min (100 k-points, 9 steps) on 16 vCPUs.", "r²SCAN+D3 single point with band energies, 3 runs (36 atoms, 100 k-points, spin-polarised): from 65 s (bands at 25 k-points) to 80 s (bands at 64 k-points) on 16 vCPUs (AMD EPYC), summing to 3.6 min.", "s-dftd3, D3 dispersion energies at several volumes (36 atoms): 1 s on 4 vCPUs (AMD EPYC).", "Together these used 14 vCPU-hours."]}}